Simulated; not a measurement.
{"formula": "Sr2Cu4AsP3", "space_group": "P-4m2", "property": "electric field gradients and quadrupole couplings", "method": {"name": "r²SCAN", "program": "dft", "known_error": "In our tests on 74 crystals, 83 quadrupole couplings of various elements lay typically 10% from the measured ones, and within 25% four times in five, though small ones can be far off."}, "notes": ["The gradients are for atoms at rest. Vzz is the tensor's principal value of largest size. A coupling is the size of eQVzz/h, for the isotope's tabulated quadrupole moment Q (Stone, IAEA, INDC(NDS)-0833, 2021). A site's number counts its element's sites in the structure's order."], "caution": "Some of these results are doubtful; see the notes after them.", "structure": {"cell": {"a": 4.192, "c": 9.796}, "sites": [["Sr", "2g", 0, 0.5, 0.2443], ["Cu", "1a", 0, 0, 0], ["Cu", "1b", 0.5, 0.5, 0], ["Cu", "2g", 0, 0.5, 0.6294], ["As", "1c", 0.5, 0.5, 0.5], ["P", "1d", 0, 0, 0.5], ["P", "2g", 0, 0.5, 0.8705]], "relaxed_in": "r²SCAN", "starting_structure": "a calculated one from the Alexandria database"}, "values": {"sites": {"Sr": {"Vzz_1e21_V_per_m2": 1.65, "asymmetry": 0.03, "isotope": "87Sr", "quadrupole_coupling_size_MHz": 12.2, "highest_NQR_line_MHz": 2.03}, "Cu1": {"Vzz_1e21_V_per_m2": 0.93, "asymmetry": 0.0, "Vzz_axis": "along c", "isotope": "63Cu", "quadrupole_coupling_size_MHz": 4.97, "highest_NQR_line_MHz": 2.49}, "Cu2": {"Vzz_1e21_V_per_m2": 0.97, "asymmetry": 0.0, "Vzz_axis": "along c", "isotope": "63Cu", "quadrupole_coupling_size_MHz": 5.17, "highest_NQR_line_MHz": 2.59}, "Cu3": {"Vzz_1e21_V_per_m2": -3.34, "asymmetry": 0.0, "Vzz_axis": "along c (towards a neighbouring P)", "isotope": "63Cu", "quadrupole_coupling_size_MHz": 17.8, "highest_NQR_line_MHz": 8.88}, "As": {"Vzz_1e21_V_per_m2": -20.6, "asymmetry": 0.0, "isotope": "75As", "quadrupole_coupling_size_MHz": 155, "highest_NQR_line_MHz": 77.3}, "P1": {"Vzz_1e21_V_per_m2": -8.31, "asymmetry": 0.0}, "P2": {"Vzz_1e21_V_per_m2": 0.48, "asymmetry": 0.22}}}, "ground_state": {"method": "r²SCAN", "program": "dft", "energy_above_hull_meV_per_atom": 32, "magnetic_order": "none"}, "notes_on_the_results": {"notes": ["By Löwdin's projections, Cu1's d orbitals hold 9.73 electrons, and dxy + dx²−y² − (dxz + dyz)/2 − dz² is +0.02, with z along the axis of Vzz; Cu2's d orbitals hold 9.73 electrons, and dxy + dx²−y² − (dxz + dyz)/2 − dz² is +0.02, with z along the axis of Vzz; Cu3's d orbitals hold 9.68 electrons, and dxy + dx²−y² − (dxz + dyz)/2 − dz² is −0.01, with z along the axis of Vzz. These counts move charge from anions to cations, so they compare only between sites with like neighbours, and to about 0.03 electron. A positive imbalance makes Vzz more positive, but uneven p orbitals, which aren't counted, often outweigh it.", "At Sr, As, P1 and P2, a coarser mesh of k-points may change the gradient by up to a quarter, or by 0.04 × 10²¹ V/m² where it is small."]}, "run_times": {"this_property": ["r²SCAN single point with electric field gradients, 2 runs (10 atoms): 15 s (1,152 k-points) and 29 s (2,352 k-points) on 16 vCPUs (AMD EPYC).", "r²SCAN single point (10 atoms, 576 k-points): 47 s on 4 vCPUs (AMD EPYC).", "Together these used 15 vCPU-minutes."]}}